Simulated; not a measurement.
{"formula": "PbAs4Te7", "space_group": "P-3m1", "property": "relaxed structure and formation energy", "method": {"name": "r²SCAN+rVV10", "program": "our DFT code", "known_error": "On layered crystals in our tests, it missed measured formation enthalpies by 0.08 eV per atom and volumes by 1.9% on average. Its competing phases and elements may have used any of our builds. Put on one zero, their energies agreed within 0.13 meV per atom in nine of ten, but about one magnetic run in fifty ended in another state."}, "notes": ["The values with spin–orbit coupling rest on a further run, with no atom moved. All the others leave it out. In our tests on six compounds, our DFT code and VASP differed by 0.01 eV per atom on average in the coupling's effect on the formation energy.", "The hull is built from a list of measured and predicted phases of these elements, in the same method. Most of those were relaxed by a learned potential and then loosely by DFT, which in a few left the potential's cell as it was.", "Without spin–orbit coupling, which lowers free atoms of Tl, Pb, Bi and Po, the cohesive energy is too high.", "A label such as As1 counts that element's sites, in the structure's order.", "The formation energy is relative to fcc Pb, grey As and trigonal Te.", "Our list of phases has no other structure of this formula, so none was compared.", "Its two gaps alone don't show whether spin–orbit coupling has inverted the bands.", "Without spin–orbit coupling, the gap in r²SCAN+rVV10 of a compound of Pb, Bi or Po can be far wider than the real one, as it is in PbTe and Bi₂Te₃.", "With spin–orbit coupling a gap in r²SCAN+rVV10 is usually too narrow, unless the bands are inverted, so it needn't be nearer the real one than the gap without."], "caution": "Some of these results are doubtful; see the notes after them.", "structure": {"cell": {"a": 4.125, "c": 23.635}, "sites": [["Pb", "1a", 0, 0, 0], ["As", "2d", "1/3", "2/3", 0.1667], ["As", "2d", "1/3", "2/3", 0.4235], ["Te", "1b", 0, 0, 0.5], ["Te", "2c", 0, 0, 0.2312], ["Te", "2d", "1/3", "2/3", 0.6427], ["Te", "2d", "1/3", "2/3", 0.9103]], "relaxed_in": "r²SCAN+rVV10", "before_relaxation": {"source": "a calculated one from the Alexandria database", "space_group": "P-3m1", "cell": {"a": 4.182, "c": 23.566}, "sites": [["Pb", "1a", 0, 0, 0], ["As", "2d", "1/3", "2/3", 0.1683], ["As", "2d", "1/3", "2/3", 0.4228], ["Te", "1b", 0, 0, 0.5], ["Te", "2c", 0, 0, 0.2332], ["Te", "2d", "1/3", "2/3", 0.6436], ["Te", "2d", "1/3", "2/3", 0.9089]]}}, "values": {"formation_energy_eV_per_atom": -0.051, "energy_above_hull_meV_per_atom": 37, "cohesive_energy_eV_per_atom": 2.79, "band_gap_eV": 0.5, "gap_is_direct": false, "least_direct_gap_eV": 0.54, "density_g_per_cm3": 6.68, "volume_Å3_per_atom": 29.02, "magnetic_order": "none", "formation_energy_with_spin_orbit_eV_per_atom": -0.035, "band_gap_with_spin_orbit_eV": 0.16, "least_direct_gap_with_spin_orbit_eV": 0.23, "dimensions_of_bonding": 2, "is_polar": false, "nearest_neighbours_Å": {"As–Te": 2.83, "Pb–Te": 3.19}, "neighbours": {"Pb": "6 Te at 3.19 Å [PbTe₆ octahedron, angles 81 to 99°]", "As1 and As2": "6 Te at 2.83 to 3.00 Å", "Te1": "6 As at 2.99 Å", "Te2 and Te3": "3 As at 2.83 to 2.85 Å", "Te4": "3 As at 3.00 Å and 3 Pb at 3.19 Å"}, "lowest_mixture_of_other_formulas": [{"formula": "As2Te3", "space_group": "C2/m", "share_of_atoms": 0.833, "formation_energy_eV_per_atom": -0.007, "structure_is_from": "the Materials Project"}, {"formula": "PbTe", "space_group": "Fm-3m", "share_of_atoms": 0.167, "formation_energy_eV_per_atom": -0.489, "structure_is_from": "the Materials Project"}], "energy_above_that_mixture_meV_per_atom": 37}, "notes_on_the_results": {"notes": ["DFT reaches this structure both by itself and after a learned potential has taken the relaxation's first steps. No distortion of lower symmetry was looked for, except any that an order of spins or orbitals brings, so the crystal may be unstable against one.", "With a gap as narrow as this crystal's, r²SCAN+rVV10 can put the wrong valley lowest, as it does in Ge.", "Through its 6 As, Te1 shares edges with 12 Te, and corners with 6 Te (Te–As–Te 176°). Through their 3 As, Te2 to Te4 each share edges with 3 Te, and corners with 9 Te (Te–As–Te 87 to 176°). That count leaves out Pb.", "The strongest bonds, judged by their lengths, form layers, and the shortest contact between those is Te–Te at 3.82 Å.", "The relaxed crystal is itself among the listed phases, one built by analogy.", "No moments survive from a start with parallel spins.", "The band gap is indirect, from a point near k = (0, 0.13, 0.37) to a point near k = (0.08, 0, 0.25). At their nearest, the two edges' k-points lie 0.13 Å⁻¹ apart. The least direct gap lies at a point near k = (0, 0.13, 0.37). Here k is in the reciprocal axes of the conventional cell."]}, "run_times": {"relaxation_and_ground_state": ["The learned potential PET-MAD, first guess at the structure, which DFT may not use (12 atoms): 13 s on 4 vCPUs (AMD EPYC).", "Our DFT code, r²SCAN+rVV10 single point, 3 runs (12 atoms, 36 k-points): from 9 s to 15 s (spin-polarised) on 4 vCPUs (Intel Xeon), summing to 39 s.", "Our DFT code, r²SCAN+rVV10 relaxation, 2 runs (12 atoms): 6 s (98 k-points, 7 steps) and 12 s (144 k-points, 4 steps) on 16 vCPUs.", "Our DFT code, r²SCAN+rVV10 relaxation, 2 runs (12 atoms, 36 k-points): 11 s (3 steps) and 16 s (5 steps) on 4 vCPUs (Intel Xeon).", "Our DFT code, r²SCAN+rVV10 single point with band energies, 4 runs (12 atoms, 144 k-points): from 6 s (bands at 42 k-points) to 30 s (bands at 74 k-points) on 16 vCPUs, summing to 61 s.", "Our DFT code, r²SCAN+rVV10+SOC single point with band energies, 2 runs (12 atoms, 36 k-points): 9 s (bands at 10 k-points) and 19 s (with a search for the band edges over many further k-points) on 16 vCPUs (Intel Xeon).", "Together these used 34 vCPU-minutes."]}}